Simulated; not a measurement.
{"material": "amorphous Fe₆₇Hf₁₃B₁₀Co₁₀", "nominal_atomic_percent": {"B": 10.0, "Co": 10.0, "Fe": 67.0, "Hf": 13.0}, "how_its_cells_were_made": "The learned potential PET-OMat-S 1.0 cooled 4 melts of about 100 atoms (starting temperature 3500 to 4300 K) at 96 to 120 K/ps, with its pressure corrected to DFT's, to 45% of their starting temperature, and then to 300 K in a few ps. VASP, in r²SCAN at one k-point, with collinear spin from a ferromagnetic start, then relaxed each glass's atoms and volume at 0 K. So fast a quench leaves more disorder than a real glass has, and the composition may really crystallise or unmix.", "cell": "Number 2 of 4. One cell's values scatter about the glass's.", "atoms_in_the_cell": {"B": 10, "Co": 10, "Fe": 67, "Hf": 13}, "structure": {"method": "A learned potential's quench, relaxed in r²SCAN by VASP.", "cubic_cell_side_angstrom": 10.726, "positions_angstrom": {"B": [[0.22, 9.03, 5.62], [4.32, 9.6, 2.48], [8.28, 10.44, 7.56], [10.22, 10.14, 10.46], [9.64, 3.15, 9.37], [2.39, 6.32, 3.41], [5.12, 7.14, 6.69], [7.95, 2.84, 4.8], [7.57, 10.72, 2.22], [8.17, 7.4, 9.37]], "Co": [[8.98, 9.09, 6.22], [0.7, 1.18, 5.23], [0.9, 8.67, 9.61], [8.47, 9.71, 3.9], [9.7, 7.31, 4.94], [3.05, 0.74, 9.61], [4.71, 10.67, 4.81], [7.19, 1.17, 3.92], [9.12, 3.67, 0.77], [8.24, 6.54, 2.93]], "Fe": [[1.12, 1.0, 1.01], [3.49, 0.22, 0.99], [5.48, 7.71, 1.99], [0.82, 0.27, 9.19], [10.24, 6.78, 9.19], [4.12, 3.53, 6.38], [2.08, 4.15, 7.8], [6.29, 8.17, 10.37], [0.75, 3.58, 1.14], [0.03, 9.86, 3.85], [9.95, 3.19, 5.17], [0.93, 9.32, 1.13], [5.86, 4.1, 9.09], [4.36, 0.85, 7.34], [2.09, 1.49, 7.31], [0.33, 4.7, 9.6], [8.59, 5.07, 9.19], [6.5, 6.41, 8.59], [2.14, 6.65, 8.89], [9.28, 1.19, 8.57], [0.61, 8.03, 7.27], [2.71, 9.47, 8.22], [1.56, 3.37, 5.49], [4.69, 5.7, 5.19], [10.23, 7.83, 2.61], [2.94, 7.44, 6.76], [6.9, 10.3, 5.91], [6.73, 1.06, 8.05], [3.08, 2.56, 0.85], [9.45, 8.22, 0.25], [9.62, 5.88, 0.92], [5.11, 3.86, 0.91], [6.04, 1.88, 5.86], [6.37, 5.18, 6.58], [1.36, 2.46, 3.18], [7.81, 3.83, 2.82], [4.79, 9.29, 6.73], [2.4, 8.25, 2.54], [2.38, 5.56, 5.47], [3.32, 1.76, 5.09], [1.3, 7.6, 4.66], [4.62, 6.15, 10.3], [3.78, 2.84, 8.91], [7.68, 8.58, 1.84], [6.01, 3.71, 4.5], [9.44, 9.04, 8.64], [8.82, 1.08, 5.88], [0.03, 2.66, 7.45], [10.68, 10.6, 6.97], [6.19, 9.65, 3.42], [9.54, 10.26, 1.67], [3.77, 6.11, 1.79], [6.97, 8.79, 7.98], [9.76, 1.55, 0.15], [2.79, 4.59, 10.28], [7.38, 1.87, 1.35], [5.41, 1.63, 10.44], [1.26, 2.54, 9.62], [5.95, 5.57, 3.05], [5.74, 10.17, 1.06], [7.64, 2.67, 9.86], [4.56, 7.85, 8.59], [8.55, 6.88, 7.26], [2.25, 9.88, 5.89], [4.17, 5.49, 7.84], [8.35, 5.13, 4.97], [5.1, 10.16, 9.27]], "Hf": [[1.29, 6.49, 0.85], [7.12, 5.72, 0.57], [6.99, 7.57, 5.03], [7.76, 10.5, 10.23], [2.36, 0.01, 3.32], [4.06, 8.05, 4.4], [8.1, 3.4, 7.24], [5.04, 1.57, 2.71], [3.31, 4.09, 3.36], [3.47, 8.58, 0.14], [9.64, 1.71, 3.04], [10.7, 5.41, 6.72], [0.09, 5.06, 3.49]]}}, "density": {"method": "The volume that VASP's r²SCAN gave after the learned potential's quench.", "known_error": "Against 31 measured amorphous metals it was 3% high on average, and its root-mean-square error in a change was 9%.", "g_per_cm3": 9.09}}